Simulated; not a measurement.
{"formula": "TlCuThSe3", "space_group": "Cmcm", "property": "refractive index and optical absorption", "method": {"name": "r²SCAN+rVV10 by independent particles, moved to HSE06's gap, without excitons, local fields, phonons or spin–orbit coupling", "program": "dft", "known_error": "In our tests on 54 crystals with direct gaps over 1.2 eV, it missed the refractive index measured below the gap by 3% on average, while Abbe numbers were about a quarter too high, and absorption near the edge was often only half the measured."}, "notes": ["If p, d or f levels of Tl form a band edge, spin–orbit coupling mixes them, which can brighten a weak or forbidden transition, though not one that parity forbids, and can shrink the spread between polarisations.", "The onsets share the error of HSE06's gap. In our tests on 80 compounds of Cu or Ag, HSE06 missed the measured gap by 0.35 eV on average, and was usually too narrow.", "Coordinates of k are in the reciprocal axes of the conventional cell.", "The remaining notes are on the crystal's structure and ground state.", "r²SCAN+rVV10 puts Cu's and Ag's filled d levels too high, so such a compound's gap is typically 0.6 to 1.1 eV too narrow, and can close."], "structure": {"cell": {"a": 4.173, "b": 14.232, "c": 10.887}, "sites": [["Tl", "4c", 0, 0.2518, 0.25], ["Cu", "4c", 0, 0.5343, 0.25], ["Th", "4a", 0, 0, 0], ["Se", "4c", 0, 0.9328, 0.25], ["Se", "8f", 0, 0.367, 0.5664]], "relaxed_in": "r²SCAN+rVV10", "starting_structure": "a measured one from the Crystallography Open Database"}, "values": {"refractive_index_at_long_wavelengths": 2.79, "electronic_permittivity": 7.77, "refractive_index_at_589_nm": 3.09, "refractive_index_at_589_nm_by_polarisation": {"along a": 3.18, "along b": 2.96, "along c": 3.12}, "birefringence_at_long_wavelengths": 0.165, "birefringence_at_589_nm": 0.222, "abbe_number": null, "onset_of_direct_absorption_at_1_per_μm_eV": 2.58, "onset_above_band_gap_eV": 0.32, "onset_of_direct_absorption_at_10_per_μm_eV": 3.12, "direct_absorption_at_589_nm_per_μm": 0, "efficiency_of_an_ideal_solar_cell_0.5_μm_thick_by_direct_absorption_percent": 9.7}, "ground_state": {"method": "r²SCAN+rVV10", "program": "dft", "energy_above_hull_meV_per_atom": 0, "magnetic_order": "none"}, "notes_on_the_results": {"notes": ["Every transition is moved up by 0.40 eV, which makes the least direct gap 2.42 eV, as in HSE06. The band gap in HSE06 is 2.26 eV, and without phonons nothing is absorbed between the two.", "The transition across r²SCAN+rVV10's least direct gap, at a point near k = (0, 0.58, 0.08), is weak: its Kane energy 2|p|²/m is 0.01 eV, as a mean over polarisations (0.00 along a, 0.04 along b and 0.00 along c). The first transition at that point whose mean Kane energy is 1 eV or more lies 0.68 eV higher.", "Some polarisation reaches 1 per μm at 2.53 eV, and at 2.63 eV all of them do, a spread of 0.10 eV. By axis, it is first reached at 2.53 eV along a, 2.56 eV along b and 2.63 eV along c.", "Up to 9 eV, the mean ε₂, smoothed, has peaks of 13 at 3.7 eV and 10 at 5.9 eV.", "The mean index rises by 0.3433 from 656 to 486 nm, for an Abbe number of 6.1, which doesn't count, since the crystal absorbs at or near those wavelengths.", "Sunlight (AM1.5G) offers 9.7 mA/cm² above the band gap of 2.26 eV, of which a film 500 nm thick on a mirror, with no reflection at its front, absorbs 5.4 by direct transitions. With only the radiative loss of a perfect absorber with that gap, a film's efficiency would be 9.7%."]}, "run_times": {"this_property": ["HSE06 single point with band energies (12 atoms, 48 k-points, bands at 2 k-points): 53 s on 16 vCPUs (AMD EPYC).", "r²SCAN+rVV10 single point with independent-particle optics, 2 runs (12 atoms, 81 k-points): 39 s (1 k-point for the optics, 46 empty bands) and 12 min (83 empty bands) on 4 vCPUs (AMD EPYC).", "Together these used 65 vCPU-minutes."]}}